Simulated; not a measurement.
{"formula": "TlS", "space_group": "I4/mcm", "property": "relaxed structure and ground state", "method": {"name": "BEEF-vdW", "program": "VASP 6.6.1", "in_general": "The crystal is relaxed with density functional theory in VASP, a plane-wave PAW code, using BEEF-vdW, a nonlocal van der Waals functional that was trained on molecules, solids and surfaces, with spin. DFT starts from a learned potential's guess (PET-MAD or PET-OMat) where that lies near the starting structure, and from the starting structure too where the guess goes far. A few collinear magnetic orders are tried wherever a moment survives, and the relaxation keeps the starting symmetry unless such an order lowers it. All this is at 0 K, for perfectly ordered crystals, without zero-point energy, spin–orbit coupling or a Hubbard U. VASP gives the energies, forces and stresses, and our own optimiser moves the atoms and the cell, with the stress corrected for the finite cutoff.", "caveats": ["Spin–orbit coupling, which is left out, may narrow or close this gap. In our tests on 202 insulators with thallium, pooled over methods from PBE and r²SCAN to hybrids and G₀W₀, it took 0.15 eV off the gap in the median, and up to 1.0."]}, "structure": {"cell": {"a": 8.069, "c": 7.044}, "sites": [["Tl", "4a", 0, 0, 0.25], ["Tl", "4b", 0, 0.5, 0.25], ["S", "8h", 0.1698, 0.6698, 0]], "relaxed_in": "BEEF-vdW", "starting_structure": "a measured one from the Crystallography Open Database", "before_relaxation": {"space_group": "I4/mcm", "cell": {"a": 7.786, "c": 6.8}, "sites": [["Tl", "4a", 0, 0, 0.25], ["Tl", "4b", 0, 0.5, 0.25], ["S", "8h", 0.179, 0.679, 0]]}}, "values": {"volume_Å3_per_atom": 28.67, "density_g_per_cm3": 6.85, "formation_energy_eV_per_atom": -0.23, "band_gap_eV": 0.8, "least_direct_gap_eV": 1.23, "magnetic_order": "none"}, "measured": ["Measured at an unlisted temperature: a = 7.786 Å and c = 6.800 Å (Hahn and Klingler, Zeitschrift für anorganische und allgemeine Chemie 260, 110, 1949; COD 1538054). The relaxed volume is 11.3% larger. In the measured cell, the relaxed fractional coordinates put every atom within 0.11 Å of its measured place."], "notes_on_the_results": {"notes": ["Relaxed TlS: space group I4/mcm, 8 atoms in the primitive cell, 28.67 Å³ per atom, 6.85 g/cm³", "Neighbours: Tl1 has 8 S at 3.48 Å and 2 Tl at 3.52 Å [TlS₈ square antiprism]. Tl2 has 4 S at 2.62 Å [TlS₄ tetrahedron, angles 95 to 117°]. S has 6 Tl (2 at 2.62 and 4 at 3.48 Å, the nearest two 85° apart).", "Formation energy: −0.230 eV per atom, from hcp Tl (space group P6_3/mmc) and orthorhombic S₈ (space group Fddd).", "Magnetism: no moments survive from a start with parallel spins.", "Band gap (BEEF-vdW): 0.80 eV, indirect, from the zone-boundary point k = (1, 0, 0) to a point near k = (0.5, 0.5, 0.27). The least direct gap is 1.23 eV, at a point near k = (1, 0, 0.1). Spin–orbit coupling, which is left out, may narrow or close this gap. In our tests on 202 insulators with thallium, pooled over methods from PBE and r²SCAN to hybrids and G₀W₀, it took 0.15 eV off the gap in the median, and up to 1.0. Here k is in the reciprocal axes of the conventional cell."]}, "run_times": {"this_calculation": ["VASP, BEEF-vdW single point (8 atoms, 3×3×3 k-mesh, spin-polarised, light settings): 37 s on 16 vCPUs (Intel Xeon).", "The learned potential PET-OMat, finite-difference Hessian to precondition DFT's relaxation, 2 runs (8 atoms): 12 s each on 4 vCPUs (AMD EPYC).", "VASP, BEEF-vdW relaxation, 2 runs (8 atoms, 3 steps): 70 s (3×3×3 k-mesh) and 2.1 min (5×5×5 k-mesh) on 16 vCPUs.", "VASP, BEEF-vdW single point with band energies (8 atoms, 45 k-points, bands at 55 k-points): 67 s on 16 vCPUs (Intel Xeon).", "Together these used 82 vCPU-minutes."]}}